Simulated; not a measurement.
{"formula": "Cu2ZnSiS4", "space_group": "Pc", "property": "core-level binding energy in X-ray photoemission", "of": {"line": "Si 2p3/2"}, "method": {"name": "HSE06 without the valence electrons' spin–orbit coupling, with a core electron taken out of one atom in a supercell of 32 atoms, and the valence electrons relaxed (ΔSCF)", "program": "dft", "known_error": "In our tests without moments, this calculation in HSE06 missed 25 measured lines of B to Ti by 0.45 eV on average, mostly on the low side."}, "notes": ["The hole leaves the supercell charged. The DFT code adds 0.37 eV for its periodic images, with the electrons' permittivity of 6.6 to 6.9 that it gives in r²SCAN.", "Counted from the valence band's top, an energy tells as much of that top as of the atom's charge, and a spectrum that is counted from the Fermi level would lie higher.", "The energies are the calculation's own, with no measured line to set their scale. In the supercell, the DFT code's search for a lower state of the electrons was off. Satellites, vibrations and surfaces are left out.", "The remaining notes are on the crystal's structure and ground state.", "r²SCAN puts Cu's and Ag's filled d levels too high, so such a compound's gap is typically 0.6 to 1.1 eV too narrow, and can close."], "structure": {"cell": {"a": 6.112, "b": 6.368, "c": 9.575, "beta": 129.64}, "sites": [["Cu", "2a", 0, 0.1542, 0], ["Cu", "2a", 0.2458, 0.329, 0.7508], ["Zn", "2a", 0.747, 0.3254, 0.2467], ["Si", "2a", 0.5033, 0.1732, 0.499], ["S", "2a", 0.1566, 0.175, 0.5034], ["S", "2a", 0.3762, 0.3297, 0.2586], ["S", "2a", 0.6209, 0.1424, 0.9947], ["S", "2a", 0.8625, 0.3263, 0.7397]], "relaxed_in": "r²SCAN", "starting_structure": "a calculated one from the Materials Project"}, "values": {"binding_energy_from_the_valence_band_top_eV": 100.56, "counted_from": "the valence band's top"}, "ground_state": {"method": "r²SCAN", "program": "dft", "energy_above_hull_meV_per_atom": 0, "magnetic_order": "none"}, "notes_on_the_results": {"notes": ["The same calculation in plain r²SCAN gives 102.76 eV. Part of that difference is the core's own, and alike in all of the element's crystals."]}, "run_times": {"this_property": ["HSE06 single point (16 atoms, 16 k-points): 24 s on 16 vCPUs (AMD EPYC).", "r²SCAN DFPT permittivity and Born charges with their ground state (16 atoms, 72 k-points, further k-points of its own for the field's response): 43 s on 16 vCPUs (AMD EPYC).", "pydefect, image-charge correction: 1 s on 4 vCPUs (AMD EPYC).", "HSE06 ΔSCF core-level binding energy from a ground state and a spin-polarised core-hole run (32 atoms, 2×2×2 k-mesh): 15 min on 16 vCPUs (AMD EPYC).", "r²SCAN single point (16 atoms, 16 k-points): 14 s on 4 vCPUs (AMD EPYC).", "r²SCAN ΔSCF core-level binding energy from a ground state and a spin-polarised core-hole run (32 atoms, 2×2×2 k-mesh): 47 s on 16 vCPUs (AMD EPYC).", "Together these used 4.5 vCPU-hours."]}}